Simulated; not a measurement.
{"material": "amorphous SiO₂/largely crystalline HfO₂ with an oxide layer of 75% Nd and 25% Dy", "family": "dipole layers between amorphous silica and largely crystalline hafnia", "design": {"dopant": "Dy", "codopant": "Nd", "share": 75}, "added_cations_1e14_per_cm2": {"Dy": 1.81, "Nd": 5.44}, "method": "Learned potentials made this structure. NEP89 quenched the two films, and PET-MAD relaxed them, and then, with every mass set to 25 u, melted the middle of the stack at 5000 K, held it at 3200 K for 4.5 ps, cooled it to 1400 K in 9 ps and then to 100 K, and relaxed it. r²SCAN in our DFT code at 500 eV (PAW, Γ point, dipole correction) then relaxed it for up to 12 steps, towards 0.12 eV/Å. Atoms tagged 0 stayed where the potentials put them, and those tagged 2 moved as one body. The undoped stacks' and crystalline oxides' values were calculated beforehand in our DFT code, with the same PAW files. A threshold shift is the vacuum step of a blank, which is the same stack with a layer of HfO₂, less this stack's. The learned potential is poor for open 4f shells, so it melted Y in place of Dy, and only the DFT relaxation tells the two apart. There Dy is trivalent, with its 4f electrons held in the core, so their levels are left out of the gap. The learned potential is poor for open 4f shells, so it melted La in place of Nd, and only the DFT relaxation tells the two apart. There Nd is trivalent, with its 4f electrons held in the core, so their levels are left out of the gap.", "check_against_measurements": "This method missed its check: for six elements, differences between mean shifts were 0.32 V off, where 0.25 was allowed and predicting no change gives 0.44. That supports a large change's direction, and not its size. The other quantities are unchecked. Measured with Dy alone, in other stacks: about −0.25 V from a 1 nm cap, of which an unknown share reached the interface (Van Elshocht et al., Journal of Vacuum Science and Technology B 27, 209, 2009). No measured shift was compared for Nd.", "limits": "There is no silicon channel, gate metal or fixed charge, and the layer was put at the interface by hand. The potentials have no explicit long-range electrostatics. PET-MAD's energies favour large dipoles more than r²SCAN's do, so it probably exaggerates differences between layers. The slab's free faces can set its gap. The melt's height is fixed by an assumed volume for each oxide, which the added thickness mostly repeats.", "note": "This is one small glass. Its step scatters from glass to glass by 0.6 to 1.2 V, depending on the layer, so only the mean of many is a prediction. A state's shares are as our DFT code divides it among the atoms, and another division would give other shares.", "caution": "Some of these results are doubtful; see the notes after them.", "zero_of_the_shifts": "The blank only adds HfO₂ to HfO₂, which should shift nothing, yet its vacuum step lies 0.26 ± 0.05 V from that of the stack with no layer, for an unknown cause. So the zero of these shifts is unsure by about that much, and those from the blank were mostly more negative than the measured ones.", "threshold_shift_of_all_cells_V": {"mean": -0.584, "standard_error": 0.072, "cells": 128, "mean_from_the_stack_with_no_layer": -0.319}, "r2SCAN": {"vacuum_step_hafnia_less_silica_eV": 0.63, "slab_gap_eV": 2.814, "highest_filled_state_shares": {"Si": 0.0, "O": 0.96, "Hf": 0.04, "Nd": 0.0, "Dy": 0.0}, "lowest_empty_state_shares": {"Si": 0.03, "O": 0.42, "Hf": 0.0, "Nd": 0.54, "Dy": 0.0}, "threshold_shift_V": -2.173, "largest_force_left_eV_per_angstrom": 1.175, "dopants": {"Dy": {"effective_coordination_number": 6.02, "oxygen_bond_angstrom": 2.303, "share_of_its_oxygens_on_Si": 0.36, "share_of_its_oxygens_on_Hf": 0.64}, "Nd": {"effective_coordination_number": 4.77, "oxygen_bond_angstrom": 2.345, "share_of_its_oxygens_on_Si": 0.54, "share_of_its_oxygens_on_Hf": 0.46}}, "Si_O_Si_bridges": 43, "oxygens_on_one_Si": 11, "O_O_bonds": 0}, "structure_from_the_learned_potentials": {"cell_angstrom": [10.5, 10.5, 29.0], "elements": "Si O Si Si Si O O O O Si O O Si O O O O O Si O O Si O O Si Si O Si O Si O O O O Si O O Si O Si O O O Si Si O Si Si Si O Si O O O Si O O O O O O O O Si O O O O O Si O O Hf O Hf O O O O O O Hf O O O Hf Hf O Hf O O Hf Hf Hf O O Hf O Hf O O Hf Hf Hf O Hf O O O Hf O O Hf Hf Hf O O O O O O Hf O O Hf O O O O O O O O O O Hf O O Hf Hf O O O O O Nd O O O O Nd Nd O O Nd O O Nd O O Dy O Nd Dy", "tags": "00001001110001000001110011011001110110111000011011000011100110111100100022121212221221212222211121112112212222112212212112211122222111111211111111111111111111111111", "positions_angstrom": [[8.664, 9.329, 6.079], [10.185, 8.838, 6.018], [7.684, 6.596, 5.932], [7.259, 2.282, 8.358], [8.81, 8.944, 10.977], [2.057, 10.131, 6.0], [5.978, 1.662, 7.564], [2.748, 5.438, 10.933], [4.706, 8.315, 14.52], [2.832, 2.373, 8.923], [9.453, 3.037, 5.086], [3.985, 9.291, 7.476], [4.941, 5.082, 6.105], [10.054, 9.418, 9.974], [10.035, 4.465, 7.334], [1.264, 8.725, 8.064], [8.048, 9.364, 7.599], [1.68, 3.224, 8.132], [7.469, 8.053, 8.399], [4.336, 7.302, 11.975], [3.64, 7.351, 9.432], [3.194, 0.049, 10.732], [6.226, 5.941, 5.589], [8.746, 0.332, 5.469], [5.28, 4.391, 9.032], [4.028, 6.385, 10.691], [8.416, 2.32, 7.243], [8.627, 3.93, 13.454], [4.124, 3.266, 9.179], [5.539, 1.998, 6.019], [4.389, 0.881, 5.748], [0.733, 5.51, 12.478], [0.857, 7.17, 10.243], [7.903, 1.598, 9.671], [3.386, 0.126, 6.79], [4.987, 2.374, 11.833], [0.474, 4.713, 9.828], [2.026, 5.938, 5.953], [3.306, 7.112, 17.813], [5.187, 7.251, 13.389], [6.746, 3.744, 8.879], [6.88, 1.986, 5.096], [7.811, 8.13, 5.331], [4.512, 8.522, 8.777], [0.859, 4.606, 8.248], [9.041, 2.787, 12.301], [3.932, 1.826, 12.953], [1.22, 8.806, 6.442], [1.122, 5.734, 10.975], [5.262, 5.422, 10.278], [9.922, 4.499, 5.706], [8.8, 5.603, 5.31], [1.813, 5.718, 7.554], [5.887, 7.891, 8.258], [8.294, 6.967, 13.135], [3.502, 0.336, 12.291], [8.495, 10.362, 11.682], [4.932, 5.23, 7.709], [3.539, 5.602, 5.487], [1.957, 9.525, 10.563], [2.428, 1.542, 10.296], [0.9, 5.006, 5.189], [6.753, 7.495, 12.984], [0.971, 8.64, 9.649], [7.754, 8.244, 9.959], [9.17, 7.797, 12.024], [4.967, 3.49, 5.795], [1.839, 7.519, 5.7], [8.92, 7.277, 14.562], [8.409, 1.913, 5.672], [7.998, 6.759, 7.547], [3.024, 1.074, 8.033], [6.188, 5.168, 22.389], [7.299, 3.418, 22.098], [4.482, 10.379, 19.819], [10.02, 10.416, 21.901], [6.72, 1.619, 16.464], [7.63, 1.669, 23.912], [1.397, 1.563, 16.434], [4.821, 1.665, 23.864], [10.02, 3.411, 21.897], [3.523, 10.415, 23.487], [0.661, 10.269, 18.324], [2.051, 10.414, 22.095], [7.301, 10.42, 22.099], [1.908, 8.616, 18.587], [0.936, 1.665, 22.378], [5.906, 6.821, 18.417], [0.938, 8.665, 22.38], [2.379, 8.666, 23.91], [2.378, 1.668, 23.904], [8.775, 3.415, 23.485], [0.937, 5.164, 22.379], [9.91, 3.486, 19.756], [5.926, 1.705, 20.231], [6.44, 8.628, 16.615], [6.188, 8.669, 22.387], [8.64, 5.133, 19.96], [9.872, 6.865, 19.775], [5.897, 3.44, 18.266], [4.772, 10.418, 21.904], [4.479, 6.861, 19.806], [2.426, 5.026, 17.664], [8.775, 10.418, 23.487], [7.632, 5.166, 23.914], [1.945, 1.57, 18.4], [10.073, 1.666, 23.857], [4.822, 5.167, 23.863], [2.05, 6.915, 22.097], [6.185, 1.668, 22.388], [8.372, 10.441, 18.169], [3.221, 10.292, 18.023], [3.524, 6.914, 23.489], [3.521, 3.415, 23.487], [9.752, 10.424, 19.768], [10.018, 6.914, 21.897], [4.821, 8.665, 23.86], [5.932, 8.677, 20.215], [2.378, 5.165, 23.909], [0.731, 8.58, 20.262], [0.711, 1.686, 20.149], [8.777, 6.916, 23.488], [7.631, 8.672, 23.914], [8.506, 3.41, 18.021], [4.477, 3.36, 19.756], [5.877, 5.113, 20.27], [4.77, 6.916, 21.904], [10.073, 5.163, 23.854], [4.77, 3.416, 21.905], [2.05, 3.417, 22.092], [10.073, 8.661, 23.856], [3.394, 5.169, 19.606], [3.365, 8.605, 20.009], [8.698, 1.72, 19.933], [6.926, 5.269, 16.46], [7.196, 8.688, 18.525], [0.615, 5.181, 20.281], [7.3, 6.919, 22.104], [7.167, 1.66, 18.53], [7.161, 5.128, 18.58], [3.913, 4.852, 16.289], [0.644, 7.012, 18.136], [0.662, 3.45, 18.126], [3.227, 3.146, 18.083], [8.322, 5.373, 12.786], [6.842, 1.506, 12.552], [4.889, 5.807, 14.076], [3.395, 1.574, 19.991], [4.432, 9.805, 9.92], [9.664, 3.989, 14.694], [9.953, 2.298, 16.316], [9.896, 1.517, 10.657], [2.73, 2.784, 13.373], [8.432, 6.898, 18.164], [2.462, 4.912, 14.058], [7.227, 3.278, 14.009], [8.72, 8.651, 19.97], [5.066, 10.338, 16.115], [4.918, 1.484, 14.244], [1.298, 5.301, 15.994], [5.171, 6.783, 16.28], [5.851, 10.472, 18.368], [9.583, 6.066, 16.236], [5.814, 3.503, 15.805]]}, "structure_after_r2SCAN": {"cell_angstrom": [10.5, 10.5, 29.0], "elements": "Si O Si Si Si O O O O Si O O Si O O O O O Si O O Si O O Si Si O Si O Si O O O O Si O O Si O Si O O O Si Si O Si Si Si O Si O O O Si O O O O O O O O Si O O O O O Si O O Hf O Hf O O O O O O Hf O O O Hf Hf O Hf O O Hf Hf Hf O O Hf O Hf O O Hf Hf Hf O Hf O O O Hf O O Hf Hf Hf O O O O O O Hf O O Hf O O O O O O O O O O Hf O O Hf Hf O O O O O Nd O O O O Nd Nd O O Nd O O Nd O O Dy O Nd Dy", "tags": "00001001110001000001110011011001110110111000011011000011100110111100100022121212221221212222211121112112212222112212212112211122222111111211111111111111111111111111", "positions_angstrom": [[8.664, 9.329, 6.079], [10.185, 8.838, 6.018], [7.684, 6.596, 5.932], [7.259, 2.282, 8.358], [8.84, 8.721, 10.967], [2.057, 10.131, 6.0], [5.978, 1.662, 7.564], [2.856, 5.358, 10.906], [4.831, 7.889, 14.426], [2.824, 2.37, 8.944], [9.453, 3.037, 5.086], [3.985, 9.291, 7.476], [4.941, 5.082, 6.105], [10.024, 9.212, 9.918], [10.035, 4.465, 7.334], [1.264, 8.725, 8.064], [8.048, 9.364, 7.599], [1.68, 3.224, 8.132], [7.469, 8.053, 8.399], [4.468, 7.344, 11.81], [3.648, 7.293, 9.341], [3.25, 0.105, 10.763], [6.226, 5.941, 5.589], [8.746, 0.332, 5.469], [5.296, 4.37, 9.01], [4.08, 6.362, 10.609], [8.416, 2.32, 7.243], [8.644, 3.583, 13.18], [4.146, 3.242, 9.16], [5.539, 1.998, 6.019], [4.389, 0.881, 5.748], [0.929, 5.395, 12.529], [1.084, 7.199, 10.375], [7.825, 1.48, 9.644], [3.386, 0.126, 6.79], [4.66, 1.374, 11.417], [0.509, 4.8, 9.816], [2.026, 5.938, 5.953], [3.74, 6.124, 17.484], [5.309, 7.006, 13.181], [6.775, 3.744, 8.863], [6.88, 1.986, 5.096], [7.811, 8.13, 5.331], [4.512, 8.522, 8.777], [0.859, 4.606, 8.248], [9.144, 2.501, 12.007], [3.927, 1.203, 12.949], [1.22, 8.806, 6.442], [1.235, 5.7, 11.02], [5.328, 5.393, 10.248], [9.922, 4.499, 5.706], [8.8, 5.603, 5.31], [1.813, 5.718, 7.554], [5.887, 7.891, 8.258], [8.41, 6.627, 12.996], [3.081, -0.115, 12.423], [8.548, 10.143, 11.667], [4.932, 5.23, 7.709], [3.539, 5.602, 5.487], [1.898, 9.738, 10.348], [2.366, 1.595, 10.314], [0.9, 5.006, 5.189], [6.893, 7.226, 12.843], [1.031, 8.606, 9.648], [7.717, 8.155, 9.964], [9.263, 7.515, 11.895], [4.967, 3.49, 5.795], [1.839, 7.519, 5.7], [9.078, 6.9, 14.395], [8.409, 1.913, 5.672], [7.998, 6.759, 7.547], [3.024, 1.074, 8.033], [6.708, 4.25, 21.989], [7.82, 2.5, 21.699], [4.997, 9.454, 19.448], [10.541, 9.497, 21.501], [7.125, 0.772, 16.068], [8.151, 0.75, 23.513], [1.979, 0.71, 16.042], [5.342, 0.747, 23.465], [10.54, 2.492, 21.497], [4.044, 9.497, 23.088], [1.222, 9.374, 17.959], [2.572, 9.496, 21.696], [7.822, 9.502, 21.7], [2.407, 7.706, 18.191], [1.456, 0.747, 21.978], [6.365, 5.941, 18.065], [1.458, 7.747, 21.981], [2.9, 7.748, 23.511], [2.899, 0.75, 23.504], [9.296, 2.497, 23.086], [1.458, 4.246, 21.979], [10.463, 2.59, 19.365], [6.484, 0.82, 19.83], [6.839, 7.797, 16.289], [6.709, 7.751, 21.987], [9.16, 4.23, 19.548], [10.369, 5.984, 19.374], [6.52, 2.561, 17.899], [5.292, 9.5, 21.505], [4.947, 5.921, 19.445], [2.967, 4.01, 17.341], [9.295, 9.499, 23.088], [8.153, 4.248, 23.515], [2.478, 0.63, 17.97], [10.594, 0.748, 23.458], [5.342, 4.248, 23.464], [2.57, 5.997, 21.697], [6.706, 0.75, 21.988], [8.891, 9.522, 17.794], [3.777, 9.352, 17.612], [4.045, 5.996, 23.089], [4.042, 2.497, 23.088], [10.28, 9.543, 19.369], [10.539, 5.996, 21.497], [5.342, 7.747, 23.461], [6.431, 7.782, 19.832], [2.899, 4.247, 23.51], [1.256, 7.637, 19.862], [1.222, 0.756, 19.761], [9.298, 5.997, 23.089], [8.152, 7.753, 23.515], [9.191, 2.555, 17.543], [5.07, 2.395, 19.369], [6.393, 4.21, 19.874], [5.291, 5.997, 21.504], [10.594, 4.245, 23.454], [5.291, 2.497, 21.506], [2.571, 2.499, 21.693], [10.594, 7.742, 23.457], [3.923, 4.167, 19.201], [3.88, 7.686, 19.617], [9.228, 0.852, 19.512], [7.255, 4.467, 16.092], [7.675, 7.836, 18.158], [1.142, 4.322, 19.852], [7.82, 6.001, 21.704], [7.744, 0.762, 18.092], [7.663, 4.28, 18.192], [4.276, 4.092, 15.783], [1.023, 6.263, 17.636], [1.414, 2.551, 17.875], [3.958, 2.176, 17.535], [8.394, 5.061, 12.54], [6.849, 1.249, 12.071], [4.995, 5.487, 13.627], [3.926, 0.67, 19.563], [4.429, 9.747, 9.931], [9.662, 3.593, 14.41], [10.836, 2.088, 15.864], [9.981, 1.187, 10.5], [2.96, 2.401, 13.372], [8.881, 6.017, 17.766], [2.848, 4.536, 13.814], [7.192, 2.903, 13.561], [9.23, 7.751, 19.583], [5.483, 9.604, 15.864], [5.183, 0.923, 13.968], [1.547, 4.191, 15.736], [5.595, 6.019, 15.966], [6.391, 9.624, 18.027], [9.962, 5.512, 15.826], [6.099, 2.655, 15.611]]}, "notes_on_the_results": {"known_limit": "Where our DFT code holds a lanthanide's 4f shell in the core, it uses pslibrary's PAW files with an added f projector. That projector was set by agreement with VASP, so a repeat in VASP isn't wholly independent. "}, "run_times": ["melt and quench of 2 cells with the learned potential PET-MAD, 64 runs (164 atoms): 2,217 to 6,336 s each on 4 vCPUs (AMD EPYC, Intel Xeon).", "r²SCAN relaxation in our DFT code, 128 runs (164 atoms): 153 to 1,060 s each on 16 vCPUs (AMD EPYC, Intel Xeon).", "HSE06 single point in our DFT code, 4 runs (164 atoms): 430 to 1,171 s each on 16 vCPUs (AMD EPYC, Intel Xeon)."]}